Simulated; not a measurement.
{"formula": "Sr3W2O9", "space_group": "C2/c", "property": "point defect", "of": {"defect": "interstitial O"}, "method": {"name": "HSE06 supercell at one k-point, with the atoms held where r²SCAN left them after a search in PBEsol, and corrected for its size", "program": "VASP 6.6.1, with our DFT code for the band gap and the permittivities, and pydefect 0.10.1 for the correction", "known_error": "This sort of defect wasn't checked systematically, but donors' levels deeper than 0.1 eV were 0.3 eV from measured ones on average, and anion vacancies' 0.5 eV."}, "notes": ["Charges from +4 to −2 were calculated, in a supercell of 84 atoms whose images lie 9.7 Å apart. There, at one mean-value k-point, away from Γ, VASP relaxed 23 defect structures with PBEsol, and then, with r²SCAN, the best at each charge that the defect held. A relaxation stops, often at its first step in the second functional, once it is predicted to gain under 4 meV more in the first or 8 meV in the second, and that gain is counted. One that runs out of steps may have up to 50 meV left. The size correction (after Kumagai and Oba) uses a static permittivity of 20 to 72 by axis.", "Each charge's spin was chosen in PBEsol, at a k-point that splits degenerate levels, so a higher one may be the true one. Only its likeliest places were calculated, so a lower one may have been missed. Only the nearest neighbours are listed, so longer bonds may be left out.", "The remaining notes are on the crystal's structure and ground state.", "The measured crystal that matches it was made under high pressure, and may be only metastable at normal pressure.", "In a wide-gap oxide of Ti, V, Nb, Ta, Mo or W, the gap in r²SCAN is typically 0 to 15% below the measured edge of absorption, by our tests."], "caution": "Some of these results are doubtful; see the notes after them.", "values": {"host_band_gap_eV": 4.3, "stable_charges": [4, 3, 2, 0, -2], "further_charges_may_be_stable": true, "transition_levels": [{"charges": "+4/+3", "above_valence_band_eV": 0.79, "below_conduction_band_eV": 3.5}, {"charges": "+3/+2", "above_valence_band_eV": 1.28, "below_conduction_band_eV": 3.02}, {"charges": "+2/0", "above_valence_band_eV": 1.45, "below_conduction_band_eV": 2.85}, {"charges": "0/-2", "above_valence_band_eV": 2.08, "below_conduction_band_eV": 2.22}]}, "structure": {"cell": {"a": 9.666, "b": 5.585, "c": 13.778, "beta": 103.15}, "sites": [["Sr", "4e", 0, 0.2405, 0.25], ["Sr", "8f", 0.1036, 0.2517, 0.5629], ["W", "8f", 0.1988, 0.259, 0.844], ["O", "4e", 0, 0.7472, 0.25], ["O", "8f", 0.1163, 0.2061, 0.0906], ["O", "8f", 0.1202, 0.4829, 0.9124], ["O", "8f", 0.158, 0.0075, 0.4061], ["O", "8f", 0.2441, 0.4295, 0.2614]], "relaxed_in": "r²SCAN", "starting_structure": "a measured one from the Crystallography Open Database"}, "ground_state": {"method": "r²SCAN", "program": "our DFT code", "energy_above_hull_meV_per_atom": 17, "magnetic_order": "none"}, "notes_on_the_results": {"notes": ["VASP then ran HSE06 on eight of the defect's structures and on the perfect cell, with the atoms held. Those are the states that were stable in r²SCAN or might become so, and the hybrid hasn't tested any other charge. The valence-band top is the perfect cell's highest level, moved by r²SCAN's step from its k-point to the true top, and the gap of 4.3 eV is HSE06's by our DFT code. These values leave out spin–orbit coupling, which narrows the ground state's gap by 0.07 eV.", "As the Fermi level rises through the gap, the defect's charge goes from +4 to +3, then +2, then 0, then −2. (+4/+3) lies 0.79 eV above the valence-band top and 3.50 eV below the conduction-band bottom. (+3/+2) lies 1.28 eV above the valence-band top and 3.02 eV below the conduction-band bottom. (+2/0) lies 1.45 eV above the valence-band top and 2.85 eV below the conduction-band bottom. It takes more than one electron at once, but there the charge +1 lies 0.10 eV higher, so near that a negative U isn't shown. (0/−2) lies 2.08 eV above the valence-band top and 2.22 eV below the conduction-band bottom. It takes more than one electron at once (negative U), and there the charge −1 lies 0.25 eV higher.", "Counting from the valence-band top, the study from r²SCAN's energies, in the same gap, has (+4/+3) at 0.60 eV; (+3/+2) at 1.23 eV; (+2/0) at 1.37 eV; (0/−2) at 2.09 eV.", "At a charge of −2, it has 1 W at 1.78 Å and 1 Sr at 2.31 Å, and one O atom has moved 1.0 Å away from it. At a charge of 0, it has 1 O at 1.46 Å, and one O atom has moved 0.8 Å away from it. At a charge of +2, it has 2 O at 1.43 to 1.49 Å. At a charge of +3, with one unpaired electron and 85% of the atoms' spin on two O, it has 1 O at 1.46 Å, and one O atom has moved 1.1 Å away from it. At a charge of +4, it has 2 O at 1.47 Å, and one O atom has moved 1.3 Å away from it.", "At a charge of +1, HSE06 leaves a force of 1.9 eV/Å, net of any in the perfect cell, on an atom of a localised state that misses being stable by 0.10 eV, so that state might gain up to some tenths of an eV by relaxing.", "In the study in r²SCAN, the last hole at a charge of +4 is bound hardly more deeply, if at all, than one that traps itself in the perfect crystal, which gains 0.78 eV with its self-interaction avoided. So it may belong or pass to the host, and that charge may not be stable. In such a compound of W, HSE06's gap may be too wide as well as too narrow, and the levels' depths err with it."]}, "run_times": {"this_property": ["Our DFT code, r²SCAN single point (28 atoms, 30 k-points): 15 s on 4 vCPUs (Intel Xeon 6975P-C).", "Our DFT code, HSE06 single point with band energies (28 atoms, 15 k-points, bands at 5 k-points): 2.0 min on 16 vCPUs (AMD EPYC).", "Our DFT code, r²SCAN single point with band energies (28 atoms, 54 k-points, bands at 4 k-points): 16 s on 4 vCPUs (AMD EPYC 9R45).", "Our DFT code, r²SCAN DFPT Γ-point phonons, permittivity and Born charges with their ground state (28 atoms, 30 k-points, further k-points of its own for the field's response): 6 s on one H100 GPU.", "Our DFT code, r²SCAN DFPT Γ-point phonons with their ground state (28 atoms, 120 k-points): 3.7 min on 16 vCPUs (Intel Xeon).", "pydefect, finite-size charge corrections, 38 runs: 2 to 8 s each on 4 vCPUs, summing to 2.0 min.", "Its runs, timed or not, include those on the perfect crystal, and the semilocal search for the defect's structures."]}}